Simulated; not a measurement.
{"formula": "GaAlSb2", "space_group": "R3m", "property": "Raman spectrum", "method": {"name": "harmonic modes at Γ, from force constants by displacements in r²SCAN+rVV10, and Born charges and Raman tensors by perturbation theory in r²SCAN, with Placzek's formula for a powder's areas at 532 nm and 300 K, off resonance", "program": "The DFT code, with our own scripts for the modes, their symmetries and their areas", "known_error": "In our tests on 40 insulators, half of 110 measured Raman lines were met within 1.4%, and nine in ten within 7%."}, "notes": ["Strongest means of largest area. Widths aren't calculated, and a narrow line may stand taller.", "Only a few kinds of bond are examined in naming a mode's motion, so it may also stretch others.", "The values leave out spin–orbit coupling.", "The remaining notes are on the crystal's structure and ground state.", "Without spin–orbit coupling, a narrow gap in r²SCAN+rVV10 of a compound of Sb, Te, Hg or Tl can be too wide as well as too narrow.", "With spin–orbit coupling a gap in r²SCAN+rVV10 is usually too narrow, so it needn't be nearer the real one than the gap without."], "caution": "Some of these results are doubtful; see the notes after them.", "values": {"lines_allowed_by_symmetry": 6, "strongest_line_cm-1": null, "strongest_line_percent_of_area": null, "strongest_line_efficiency_1e-9_per_cm_per_sr": null, "total_efficiency_1e-9_per_cm_per_sr": null, "lines": [{"frequency_cm-1": 48, "symmetry": "E", "area_percent_of_strongest": null, "kinetic_energy_and_motion": "Sb 73%, Ga 17%"}, {"frequency_cm-1": 155, "symmetry": "A1", "area_percent_of_strongest": null, "kinetic_energy_and_motion": "Sb 97%"}, {"frequency_cm-1": 213, "symmetry": "A1", "area_percent_of_strongest": null, "kinetic_energy_and_motion": "Ga 78%, Sb 21%; stretches Ga–Sb"}, {"frequency_cm-1": 217, "symmetry": "E", "area_percent_of_strongest": null, "kinetic_energy_and_motion": "Ga 63%, Sb 37%; stretches Ga–Sb"}, {"frequency_cm-1": 319, "symmetry": "E", "area_percent_of_strongest": null, "kinetic_energy_and_motion": "Al 82%, Sb 18%; stretches Al–Sb"}, {"frequency_cm-1": 324, "symmetry": "A1", "area_percent_of_strongest": null, "kinetic_energy_and_motion": "Al 90%; stretches Al–Sb"}], "optical_modes_by_where_symmetry_allows_them": {"Raman and infrared": "3A1 + 3E"}, "mean_electronic_permittivity": 12.5}, "structure": {"cell": {"a": 4.338, "c": 21.234}, "sites": [["Ga", "3a", 0, 0, 0], ["Al", "3a", 0, 0, 0.4997], ["Sb", "3a", 0, 0, 0.1246], ["Sb", "3a", 0, 0, 0.6253]], "relaxed_in": "r²SCAN+rVV10", "starting_structure": "a calculated one from the Materials Project"}, "ground_state": {"method": "r²SCAN+rVV10", "program": "dft", "energy_above_hull_meV_per_atom": 3, "magnetic_order": "none"}, "notes_on_the_results": {"notes": ["In r²SCAN+rVV10 the least direct gap is only 0.70 eV, just under our limit of 0.7 eV, below which a response of third order depends strongly on the gap, and may not be converged. So the lines' areas are unsettled, and nothing that rests on them counts as a value.", "Its lines under 50 cm⁻¹ aren't counted among the strongest, in the shares or in the efficiencies. They lie close to the laser's own line, and their areas go nearly as the inverse square of an unsure frequency. As calculated, and in percent of the strongest line above 50 cm⁻¹, the area is 4 at 48 cm⁻¹.", "By the unsettled areas, the line of largest area above 50 cm⁻¹, at 217 cm⁻¹ and of symmetry E, has an efficiency of 8507 × 10⁻⁹ per cm and steradian, and 57% of the area of all the transverse lines above 50 cm⁻¹. Together, they have 14872 × 10⁻⁹ per cm and steradian.", "With a least direct gap of only 0.70 eV in r²SCAN+rVV10, the Raman strengths are rough, and in our test a gap of 1.2 eV gave ZnO the wrong strongest line. They grow fast as a gap narrows, so any error in the gap shows in them, and a laser of 2.33 eV that is near the real gap, or above it, gives other strengths, by resonance.", "Polar modes are given at their transverse frequencies, with only the Raman area that is scattered within about 15 cm⁻¹ of those. Their longitudinal and oblique waves scatter at other frequencies, up to 332 cm⁻¹, and are left out of the lines, the total and the shares.", "A separate calculation of its harmonic spectrum, by frozen waves, found no imaginary mode at its own wavevectors."]}, "run_times": {"this_property": ["r²SCAN+rVV10 finite-difference Γ-point phonons with their ground state (4 atoms, 392 k-points): 26 s on 16 vCPUs (AMD EPYC).", "r²SCAN DFPT permittivity and Born charges with their ground state (4 atoms, 392 k-points, further k-points of its own for the field's response): 36 s on 16 vCPUs (AMD EPYC).", "r²SCAN DFPT Raman tensors and χ⁽²⁾ with their ground state (4 atoms, 6×6×6 k-mesh, 14×14×14 k-mesh for the density and further k-points of its own for the field's response): 4.8 min on 16 vCPUs (AMD EPYC).", "Together these used 94 vCPU-minutes."]}}